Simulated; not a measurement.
{"material": "amorphous Ga₀.₇Ta₀.₃O₁.₈ on GaN", "family": "amorphous insulators on GaN and silicon carbide", "design": {"channel": "GaN", "host": "Ga", "guest": "Ta", "share": 0.3, "nitrogen": 0}, "what": "one cell of amorphous Ga₀.₇Ta₀.₃O₁.₈", "formula": "Ga28Ta12O72", "method": "Quenched from the melt with the learned potential PET-MAD, which also gave the vibrations, and relaxed with its cell in r²SCAN (our DFT code). The gap with vibrations is from one snapshot, so its difference from the gap at rest is noisy. A gap is at Γ. It passes over one filled level for every 20 anions, and up to as many empty ones that are spread over fewer than ten atoms. The optical permittivity is from r²SCAN in VASP.", "check_against_measurements": {"summary": "Barriers for holes were compared with 18 photoemission values from three groups, mostly of simple oxides on GaN. A change of insulator within one group's values was 0.63 eV off, against 1.03 eV for predicting no change, but among the metal oxides alone it was hardly better than predicting no change. Barriers for electrons failed the same check (1.6 eV off, no better than no change), and oxynitrides, the interface's own dipole and the other properties are unchecked.", "properties": {"barrier for holes": {"bar": "missed, with an error in a change of 0.63 eV, where 0.5 was allowed and predicting no change gives 1.03", "least_change_taken_as_resolved": "0.65 eV"}}, "failed": {"barrier for electrons": "an error in a change of 1.63 eV, against a bar of 0.50 and 1.60 for predicting no change"}}, "caveats": ["The hybrid's gaps of these glasses can miss those of real films by about 2 eV either way. Silica's is 9.9 eV against a measured 8.9 (Afanas'ev and Stesmans, 2000), and MgO's barriers on GaN are 2.3 eV for holes and 0.1 for electrons, against a measured 1.2 and 2.8 (Supardan and colleagues, 2019)."], "caution": "Some of these results are doubtful; see the notes after them.", "quench_ps": 14.1, "partly_crystallised": false, "density_g_cm3": 5.369, "optical_permittivity_zz": 3.207, "gap_ev": {"r2scan": 3.437, "hse06": 4.56, "dielectric_dependent_pbe0": 5.924, "dielectric_dependent_pbe0_with_vibrations": 5.484}, "cations": {"Ga": {"anions_around": 4.25, "median_bond_angstrom": 1.875}, "Ta": {"anions_around": 5.417, "median_bond_angstrom": 1.936}}, "largest_force_left_ev_angstrom": 0.056, "structure_from_learned_potential": {"lattice_angstrom": [[11.75, 0.0, 0.0], [0.0, 11.75, 0.0], [0.0, 0.0, 11.75]], "sites_fractional": [["O", 0.4716, 0.5705, 0.1691], ["Ga", 0.3693, 0.3285, 0.908], ["Ga", 0.3198, 0.5671, 0.5309], ["Ga", 0.133, 0.2552, 0.3757], ["Ga", 0.2692, 0.1896, 0.201], ["O", 0.7706, 0.1846, 0.6048], ["O", 0.4154, 0.0063, 0.3393], ["O", 0.6046, 0.8275, 0.6916], ["Ga", 0.7437, 0.5201, 0.8094], ["O", 0.9922, 0.498, 0.6745], ["O", 0.7111, 0.6993, 0.2587], ["Ta", 0.2483, 0.8995, 0.7845], ["Ga", 0.4983, 0.7189, 0.5414], ["O", 0.2936, 0.2144, 0.3594], ["O", 0.4629, 0.3889, 0.0169], ["O", 0.7078, 0.8955, 0.4794], ["O", 0.5181, 0.0707, 0.5153], ["O", 0.1201, 0.1358, 0.9971], ["O", 0.6995, 0.4631, 0.3588], ["Ga", 0.1388, 0.0673, 0.61], ["Ta", 0.6564, 0.2329, 0.7115], ["Ta", 0.9713, 0.8893, 0.7146], ["Ga", 0.2475, 0.1323, 0.8939], ["Ga", 0.4002, 0.3385, 0.6261], ["O", 0.9032, 0.3027, 0.4204], ["O", 0.77, 0.3865, 0.7271], ["Ta", 0.6244, 0.7947, 0.1531], ["O", 0.171, 0.5404, 0.8406], ["O", 0.8975, 0.8184, 0.5619], ["Ga", 0.2541, 0.6286, 0.9414], ["O", 0.2176, 0.2953, 0.9041], ["Ga", 0.3936, 0.4244, 0.1865], ["O", 0.8943, 0.0567, 0.4247], ["O", 0.5069, 0.9243, 0.0917], ["O", 0.7477, 0.2875, 0.2336], ["O", 0.3938, 0.9216, 0.7387], ["Ta", 0.7447, 0.7773, 0.6402], ["O", 0.0253, 0.9547, 0.1185], ["Ta", 0.0618, 0.3036, 0.9879], ["O", 0.1433, 0.8851, 0.6637], ["Ga", 0.8428, 0.3918, 0.3111], ["O", 0.3242, 0.418, 0.5228], ["Ga", 0.8631, 0.9099, 0.4393], ["Ga", 0.7959, 0.585, 0.0651], ["O", 0.3943, 0.404, 0.7729], ["O", 0.2328, 0.7564, 0.852], ["O", 0.7646, 0.6433, 0.7137], ["O", 0.4801, 0.8696, 0.5242], ["Ga", 0.7199, 0.1374, 0.2003], ["Ga", 0.6265, 0.3932, 0.2393], ["O", 0.3194, 0.789, 0.2088], ["O", 0.12, 0.1522, 0.2483], ["O", 0.4023, 0.1659, 0.9293], ["O", 0.9836, 0.0319, 0.6305], ["O", 0.0048, 0.7299, 0.7476], ["Ga", 0.0956, 0.9779, 0.9848], ["O", 0.4915, 0.3297, 0.2552], ["O", 0.0959, 0.3889, 0.3109], ["O", 0.736, 0.8896, 0.11], ["O", 0.9705, 0.3347, 0.8715], ["O", 0.6421, 0.2697, 0.8685], ["O", 0.658, 0.446, 0.087], ["O", 0.8886, 0.717, 0.1155], ["O", 0.0203, 0.9347, 0.86], ["O", 0.5917, 0.0878, 0.7279], ["O", 0.2643, 0.3375, 0.1462], ["O", 0.8668, 0.5156, 0.2053], ["Ga", 0.5336, 0.5536, 0.0154], ["Ga", 0.4614, 0.5504, 0.7825], ["Ga", 0.9244, 0.3699, 0.7274], ["O", 0.8141, 0.8808, 0.7496], ["O", 0.8667, 0.6194, 0.4118], ["O", 0.8516, 0.0552, 0.1896], ["O", 0.9544, 0.2407, 0.0885], ["O", 0.2943, 0.5163, 0.2845], ["O", 0.8366, 0.5339, 0.9305], ["Ga", 0.6105, 0.3123, 0.0093], ["Ta", 0.5723, 0.9556, 0.4042], ["Ga", 0.7097, 0.6144, 0.3937], ["Ta", 0.096, 0.6048, 0.7165], ["O", 0.4335, 0.6181, 0.646], ["O", 0.247, 0.9677, 0.9397], ["O", 0.2297, 0.5894, 0.0869], ["O", 0.069, 0.4391, 0.0708], ["O", 0.9823, 0.2519, 0.6554], ["O", 0.2059, 0.0742, 0.7543], ["O", 0.3472, 0.0714, 0.1379], ["O", 0.6481, 0.6775, 0.5178], ["O", 0.5422, 0.8327, 0.2929], ["O", 0.5953, 0.525, 0.8595], ["Ga", 0.4785, 0.0795, 0.0447], ["Ga", 0.5241, 0.9624, 0.662], ["Ga", 0.3884, 0.9238, 0.2075], ["Ta", 0.9225, 0.6656, 0.2713], ["O", 0.4033, 0.6549, 0.4267], ["O", 0.6437, 0.6729, 0.0445], ["O", 0.3459, 0.1968, 0.5988], ["O", 0.1914, 0.6278, 0.5923], ["O", 0.09, 0.1736, 0.496], ["O", 0.4089, 0.6067, 0.921], ["Ga", 0.8848, 0.8935, 0.158], ["Ga", 0.3711, 0.6577, 0.2678], ["O", 0.6452, 0.0551, 0.3065], ["O", 0.909, 0.8327, 0.3059], ["Ga", 0.9944, 0.1136, 0.1666], ["Ta", 0.914, 0.1816, 0.5279], ["Ta", 0.1522, 0.4954, 0.1992], ["Ta", 0.36, 0.1075, 0.4681], ["O", 0.6075, 0.1676, 0.0831], ["O", 0.5552, 0.3163, 0.6285], ["O", 0.2495, 0.0095, 0.5107], ["O", 0.0746, 0.6235, 0.2672]]}, "structure_after_r2scan": {"lattice_angstrom": [[12.24, 0.23, -0.148], [0.23, 11.477, 0.27], [-0.148, 0.27, 11.629]], "sites_fractional": [["O", 0.4648, 0.5661, 0.1685], ["Ga", 0.3616, 0.3264, 0.9107], ["Ga", 0.3237, 0.5688, 0.5276], ["Ga", 0.1268, 0.2473, 0.3714], ["Ga", 0.2614, 0.1873, 0.2014], ["O", 0.7695, 0.1878, 0.603], ["O", 0.4207, 0.0108, 0.3431], ["O", 0.6208, 0.8417, 0.7018], ["Ga", 0.7389, 0.515, 0.8158], ["O", 0.0067, 0.491, 0.6584], ["O", 0.7173, 0.7113, 0.2683], ["Ta", 0.2585, 0.9053, 0.7807], ["Ga", 0.5042, 0.7045, 0.5323], ["O", 0.2833, 0.2127, 0.3612], ["O", 0.4531, 0.3769, 0.0217], ["O", 0.7106, 0.8873, 0.4834], ["O", 0.522, 0.0659, 0.519], ["O", 0.1157, 0.1367, 0.9914], ["O", 0.6942, 0.4638, 0.3549], ["Ga", 0.135, 0.0584, 0.6058], ["Ta", 0.6626, 0.2387, 0.7128], ["Ta", 0.9758, 0.8817, 0.7163], ["Ga", 0.2412, 0.1336, 0.8934], ["Ga", 0.4106, 0.335, 0.6282], ["O", 0.9017, 0.3082, 0.4191], ["O", 0.7747, 0.3887, 0.7269], ["Ta", 0.6262, 0.8052, 0.158], ["O", 0.1889, 0.535, 0.8316], ["O", 0.8975, 0.8145, 0.5659], ["Ga", 0.2615, 0.6244, 0.9372], ["O", 0.2155, 0.2986, 0.9046], ["Ga", 0.3892, 0.4181, 0.1865], ["O", 0.8804, 0.0601, 0.4238], ["O", 0.5044, 0.9256, 0.0954], ["O", 0.7373, 0.2819, 0.2383], ["O", 0.3994, 0.9311, 0.738], ["Ta", 0.7496, 0.7825, 0.646], ["O", 0.018, 0.955, 0.1124], ["Ta", 0.0651, 0.3145, 0.9855], ["O", 0.1475, 0.8901, 0.6651], ["Ga", 0.8285, 0.39, 0.3047], ["O", 0.3267, 0.4162, 0.5249], ["Ga", 0.8576, 0.9085, 0.4378], ["Ga", 0.7929, 0.6007, 0.0647], ["O", 0.4006, 0.3986, 0.7747], ["O", 0.2468, 0.7578, 0.8469], ["O", 0.7716, 0.6405, 0.7194], ["O", 0.4893, 0.8599, 0.5275], ["Ga", 0.717, 0.1311, 0.1989], ["Ga", 0.6143, 0.3877, 0.246], ["O", 0.318, 0.7956, 0.2103], ["O", 0.1188, 0.1458, 0.2444], ["O", 0.3948, 0.1602, 0.923], ["O", 0.9826, 0.0266, 0.6257], ["O", 0.0231, 0.7202, 0.7456], ["Ga", 0.0962, 0.9754, 0.9827], ["O", 0.4865, 0.3257, 0.2707], ["O", 0.0987, 0.3889, 0.3054], ["O", 0.73, 0.9027, 0.1108], ["O", 0.9781, 0.357, 0.8659], ["O", 0.648, 0.2772, 0.8695], ["O", 0.6401, 0.4404, 0.0904], ["O", 0.8805, 0.7266, 0.1145], ["O", 0.0219, 0.9283, 0.8606], ["O", 0.5963, 0.0962, 0.7322], ["O", 0.2618, 0.34, 0.1445], ["O", 0.8573, 0.5204, 0.204], ["Ga", 0.5353, 0.5586, 0.0211], ["Ga", 0.4636, 0.5448, 0.785], ["Ga", 0.924, 0.3753, 0.7176], ["O", 0.8279, 0.8734, 0.7563], ["O", 0.8663, 0.6078, 0.4152], ["O", 0.8525, 0.062, 0.18], ["O", 0.9618, 0.2534, 0.0865], ["O", 0.2918, 0.5151, 0.2829], ["O", 0.825, 0.5293, 0.9408], ["Ga", 0.5997, 0.3127, 0.0067], ["Ta", 0.5727, 0.9504, 0.4095], ["Ga", 0.7139, 0.6116, 0.4015], ["Ta", 0.108, 0.5934, 0.7033], ["O", 0.4345, 0.6146, 0.6436], ["O", 0.2427, 0.9646, 0.9385], ["O", 0.2293, 0.5977, 0.084], ["O", 0.0741, 0.4521, 0.0651], ["O", 0.9724, 0.243, 0.6615], ["O", 0.2043, 0.0808, 0.7497], ["O", 0.3455, 0.0747, 0.138], ["O", 0.6511, 0.6678, 0.5261], ["O", 0.5396, 0.8297, 0.2966], ["O", 0.5958, 0.5285, 0.8628], ["Ga", 0.4729, 0.0839, 0.0471], ["Ga", 0.5282, 0.9703, 0.6692], ["Ga", 0.3924, 0.9244, 0.2143], ["Ta", 0.9167, 0.6647, 0.2752], ["O", 0.4076, 0.6497, 0.4208], ["O", 0.6399, 0.6788, 0.0543], ["O", 0.3616, 0.1915, 0.6034], ["O", 0.196, 0.6297, 0.5801], ["O", 0.0794, 0.17, 0.4944], ["O", 0.4115, 0.6015, 0.9217], ["Ga", 0.8793, 0.8985, 0.15], ["Ga", 0.3688, 0.6542, 0.2617], ["O", 0.6475, 0.0426, 0.3042], ["O", 0.9051, 0.8344, 0.3054], ["Ga", 0.9933, 0.1138, 0.1606], ["Ta", 0.9081, 0.1803, 0.5299], ["Ta", 0.1527, 0.5015, 0.1977], ["Ta", 0.3615, 0.1067, 0.4715], ["O", 0.5995, 0.1641, 0.0844], ["O", 0.5612, 0.3287, 0.6275], ["O", 0.2546, 0.0123, 0.514], ["O", 0.0649, 0.6253, 0.2623]]}, "notes_on_the_results": {"known_limit": "Against 12 measured cases on GaN and SiC, ten of this method's conduction edges were within about 0.8 eV, as often high as low. MgO's was about 3 eV too low, and that of an oxide of Al and Ti 1.5 eV too high. So a change in the barrier for electrons between insulators was no better than predicting none. "}, "run_times": ["r²SCAN and HSE06 on the channel's crystal in our DFT code (4 atoms): 11 s on 16 vCPUs (Intel Xeon).", "melt, quench and vibrations of the glass with PET-MAD, 6 runs (112 atoms): 1,640 to 2,777 s each on 4 vCPUs (AMD EPYC).", "r²SCAN relaxation of the glass in our DFT code, 6 runs (112 atoms): 153 to 510 s each on 16 vCPUs (AMD EPYC, Intel Xeon).", "levels of the glass in our DFT code, once with HSE06 and twice with dielectric-dependent PBE0, 6 runs (112 atoms): 334 to 880 s each on 16 vCPUs (AMD EPYC, Intel Xeon).", "melt and quench of the insulator on the channel with PET-MAD, 10 runs (289 atoms): 1,078 to 2,201 s each on 16 vCPUs (AMD EPYC).", "r²SCAN relaxation of the stack in our DFT code, 10 runs (379 atoms): 323 to 962 s each on 16 vCPUs (AMD EPYC, Intel Xeon)."]}